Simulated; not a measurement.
{"fragment": "C6H6", "formula": "C6H6", "abbreviations": {"C6H6": "benzene, C6H6"}, "face": "Ru(10-11)", "about": "Part of a network of reactions for the thermal atomic layer deposition of Ru on itself. The slab was cut from the crystal at rev-vdW-DF2's lattice (a = 2.711, c = 4.276 Å), and is 6.5 Å thick, with its lowest 50% of atoms held. In rev-vdW-DF2 its surface energy is 10% above that of the lowest face that was tried, (0001). In rev-vdW-DF2's tests of this slab with Cl, CO and an adatom, a finer k-mesh than the energies' moved an energy of adsorption by up to 0.02 eV (1.0%), a wider cell (where the site was the same) by 0.008 eV (0.4%), and more held layers by 0.09 eV (4.8%), where the percentages are of those energies' mean size.", "method": "Plane-wave PAW DFT. rev-vdW-DF2 made the structures and vibrations, from starts that learned potentials proposed, and r²SCAN+rVV10, optB88-vdW and RPBE are single points on those structures. optB88-vdW is close kin to rev-vdW-DF2, so their agreement shows little, and RPBE has no dispersion, so it binds large fragments too weakly. A star marks what is adsorbed. Each fragment is alone in its cell on a clean face, where a film that grows is crowded and rough. Energies are electronic, with no zero-point energy unless they say so. The slab is Ru56, with its lowest 28 atoms held, in a cell of 0.93 nm² by 22.5 Å, with a dipole correction. Its k-mesh is 2×2 shifted for structures and 3×3 for energies, which are extrapolated from a Gaussian smearing of 0.2 eV. Each energy had a search for lower electronic states. rev-vdW-DF2's also tested for a magnet, and the other methods have spin only where it found one. Free molecules and solids were relaxed in rev-vdW-DF2 too, in cells and meshes of their own, and each method has one cutoff for them and the slab. Atoms count as bonded within 1.22 times the sum of their covalent radii plus 0.1 Å, and hollows of different stacking aren't told apart. Wavenumbers are with the slab held still, so by the reduced mass the stretch of a bond to one of its atoms is too low, by up to about half where that atom is much the lighter.", "search": "The learned potential PET-MAD relaxed 112 starts, which were made by docking it at random sites. It then tried 96 changes to the lowest. Another learned potential relaxed 144 more starts. DFT relaxed 5 of the proposed structures.", "known_errors": ["Against 9 binding energies of H, O and small molecules on Ru, Rh and Ir, derived from measurements, the mean absolute error was 0.33 eV (29% of the mean size) in rev-vdW-DF2, 0.49 (43%) in r²SCAN+rVV10, 0.33 (29%) in optB88-vdW and 0.29 (25%) in RPBE. In rev-vdW-DF2, all of them were too strong. RPBE's error is mostly that of NH₃ and two alkanes, which it binds too weakly or not at all. In rev-vdW-DF2, 7 differences between them of over 0.2 eV (0.61 on average) were 25% off, and 100% had the right sign. So rev-vdW-DF2 missed our pass mark (0.2 eV and 25%, with differences under 50% off and 85% right in sign). Trends between faces are barely tested. No measured case had a halogen, a precursor or a large ligand, or was on Mo or a compound.", "A random 75 early fragments were searched again, about three times as hard and from another seed. In rev-vdW-DF2 that found a state over 0.1 eV lower (3% of a mean formation energy) in 6 of them, by at most 0.8 eV. The larger ones among them had had about 50 to 65 starts on PET-MAD, where later ones have 112."], "first_starts_that_became_something_else_on_PET-MAD": {"cyclo[CCHCHCHCHCH]* + H*": 17, "cyclo[CCCHCHCHCH]* + 2 H*": 2}, "adsorption_energy_eV": {"reaction": "C6H6(g) → C6H6*", "rev-vdW-DF2": -2.67, "r²SCAN+rVV10": -3.08, "optB88-vdW": -2.39, "RPBE": -0.83, "range": "2.25 eV, 100% of their mean size (0.69 eV without RPBE)", "signs": "agree"}, "formation_energy_eV": {"reaction": "6 CH4(g) → C6H6* + 9 H2(g)", "rev-vdW-DF2": 3.69, "r²SCAN+rVV10": 4.19, "optB88-vdW": 3.89, "RPBE": 6.17, "range": "2.48 eV, 55% of their mean size (0.50 eV without RPBE)", "signs": "agree"}, "desorption": {"about": "Whole, by detailed balance with an ideal gas, assuming that every collision sticks with no barrier, on 15 sites a nm². It may react sooner. The adsorbate's atoms vibrate harmonically on a rigid slab, with imaginary modes and those under 50 cm⁻¹ raised to that, which understates the entropy of what is loosely bound.", "°C": [200, 300, 400], "rev-vdW-DF2_zero_point_change_on_adsorbing_eV": -0.09, "free_energy_of_adsorption_at_10_Pa_eV": {"rev-vdW-DF2": [-1.45, -1.18, -0.92], "r²SCAN+rVV10": [-1.85, -1.59, -1.32], "optB88-vdW": [-1.17, -0.9, -0.64], "RPBE": [0.39, 0.66, 0.93]}, "log10_rate_constant_per_s": {"rev-vdW-DF2": [-11.5, -6.5, -3.0], "r²SCAN+rVV10": [-15.8, -10.0, -6.0], "optB88-vdW": [-8.5, -4.0, -0.9], "RPBE": [8.2, 9.7, 10.8], "range": [24.0, 19.7, 16.8], "range_without_RPBE": [7.3, 6.0, 5.1]}}, "in_rev-vdW-DF2": {"bonded": "C to 1 Ru (×4); C to 2 Ru (×2)", "bonds_to_the_slab_Å": {"C1–Ru(s)": [2.27], "C3–Ru(s)": [2.27], "C5–Ru(s)": [2.16], "C7–Ru(s)": [2.26, 2.44], "C9–Ru(s)": [2.26, 2.44], "C11–Ru(s)": [2.16]}, "own_bonds_Å": {"C1–C3": 1.43, "C3–C5": 1.47, "C5–C7": 1.45, "C7–C9": 1.47, "C1–C11": 1.47, "C9–C11": 1.45}, "bader_charge_e": -0.53, "bader_charges_e": {"C1": -0.11, "C3": -0.11, "C5": -0.11, "C7": -0.16, "C9": -0.16, "C11": -0.11}, "work_function_eV": {"clean": 5.2, "with_it": 4.23}, "d_band_centre_of_the_bonded_atoms_when_clean_eV": -1.38, "largest_move_of_a_slab_atom_Å": 0.14, "wavenumbers_cm-1": "92 125 175 308 316 362 441 466 531 537 582 756 781 791 833 838 866 872 903 930 995 1051 1083 1114 1232 1293 1329 1332 1371 1409 2733 2745 3040 3042 3055 3066", "poses_and_their_eV_above_it_on_the_structures_mesh": [["C to 1 Ru (×4); C to 2 Ru (×2)", 0.0], ["C to 1 Ru (×4); C to 2 Ru (×2)", 0.07], ["C to 1 Ru (×6)", 0.09], ["C to 1 Ru (×4); C to 2 Ru; C to 3 Ru", 0.09], ["C to 1 Ru (×4); C to 2 Ru (×2)", 0.09]], "structure_Å": "C1 0.00 0.00 2.14; H2 0.81 0.53 2.65; C3 0.00 -1.42 2.14; H4 0.81 -1.95 2.66; C5 -1.24 -2.16 1.90; H6 -1.31 -3.17 2.31; C7 -2.49 -1.45 1.66; H8 -3.41 -1.95 2.06; C9 -2.49 0.02 1.66; H10 -3.41 0.52 2.06; C11 -1.25 0.73 1.90; H12 -1.32 1.75 2.30; Ru(s) 0.79 -0.72 0.13; Ru(s) -1.48 -2.11 -0.25; Ru(s) -4.18 -2.08 0.02; Ru(s) -1.48 0.68 -0.25; Ru(s) -4.18 0.65 0.01"}, "run_times": ["a search for a fragment's poses with the learned potential PET-MAD (68 atoms): 323 s on 16 vCPUs (AMD EPYC).", "relaxations with a learned potential, and not DFT (68 atoms): 20 s on one shared H100.", "rev-vdW-DF2 relaxation of a slab, 6 runs (56 to 68 atoms): 27 to 396 s each on 16 vCPUs (AMD EPYC, Intel Xeon).", "rev-vdW-DF2 single point on a slab, with a search for lower electronic states, 3 runs (56 to 68 atoms): 19 to 679 s each on 16 vCPUs (AMD EPYC, Intel Xeon).", "r²SCAN+rVV10 single point on a slab, with a search for lower electronic states, 2 runs (56 to 68 atoms): 134 to 166 s each on 16 vCPUs (AMD EPYC, Intel Xeon).", "optB88-vdW single point on a slab, with a search for lower electronic states, 2 runs (56 to 68 atoms): 35 to 45 s each on 16 vCPUs (AMD EPYC).", "RPBE single point on a slab, with a search for lower electronic states, 2 runs (56 to 68 atoms): 40 to 65 s each on 16 vCPUs (Intel Xeon).", "rev-vdW-DF2 force constants of an adsorbate by finite differences in the DFT code, 2 runs (68 atoms): 423 to 571 s each on 16 vCPUs (AMD EPYC, Intel Xeon)."]}